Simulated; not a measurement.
{"formula": "LaTi2Al20", "space_group": "Fd-3m", "property": "surface energy and work function", "of": {"face": "(1 1 1)", "terminations": ["3 Al, with TiAl3 at 0.47 Å beneath it as cut", "La, with 3 Al at 0.71 Å beneath it as cut"]}, "method": {"name": "r²SCAN on a slab", "program": "dft", "known_error": "In our r²SCAN tests, work functions were 0.2 eV too low on average and up to 0.7 (37 faces of 16 crystals), and five elements' mean surface energies within 21% of measurement; compounds' are untested."}, "notes": ["The surface stress is rough: in our test on one face of a metal, it went from 0.8 to 1.9 N/m with the mesh and the thickness.", "The cut breaks 32.3 Al–Al (2.73 to 3.14 Å), 12.9 La–Al (3.17 to 3.25 Å) and 3.2 Ti–Al (2.60 Å) bonds per nm², for the two new faces together.", "The slab's two sides differ, so its energy and stress are their means, and any pair of numbers is in the order of the terminations.", "The slab is bare and stoichiometric. A learned potential (PET-OMat) chose its cut and starting positions, from which r²SCAN relaxed it, with its middle held. A reconstruction may have been missed, and no other thickness was tried."], "values": {"mean_surface_energy_J_per_m2": 1.15, "work_function_eV": [4.36, 3.55], "mean_tensile_surface_stress_averaged_over_directions_N_per_m": 2.1, "outer_atoms_move_out_from_slab_middle_A": [{"Al": 0.0}, {"La": -0.19}]}, "structure": {"origin_choice": 2, "cell": {"a": 14.653}, "sites": [["La", "8a", 0.125, 0.125, 0.125], ["Ti", "16d", 0.5, 0.5, 0.5], ["Al", "16c", 0, 0, 0], ["Al", "48f", 0.4873, 0.125, 0.125], ["Al", "96g", 0.0589, 0.0589, 0.3262]], "relaxed_in": "r²SCAN", "starting_structure": "a measured one from the Crystallography Open Database", "slab": {"atoms": 92, "thickness_A": 16.9, "surface_cell": {"a": 10.36, "b": 10.36, "gamma": 120.0}}}, "ground_state": {"method": "r²SCAN", "program": "dft", "energy_above_hull_meV_per_atom": 0, "magnetic_order": "none"}, "notes_on_the_results": {"notes": ["Another cut of this face gives 1.16 J/m², as the mean of its two sides."]}, "run_times": {"this_property": ["The learned potential PET-OMat, first guess at the structure, which DFT may not use (46 atoms): 7 s on 4 vCPUs (AMD EPYC).", "The learned potential PET-OMat, screening and relaxations of candidate slabs, 4 runs: from 66 s (at most 112 atoms, 1 face) to 4.0 min (at most 200 atoms, 4 faces) on 16 vCPUs, summing to 8.8 min.", "r²SCAN relaxation in a fixed cell, 5 runs (92 atoms, cell with vacuum): from 53 s (16 k-points, 5 steps) to 2.3 min (12 k-points, 6 steps) on 16 vCPUs (AMD EPYC), summing to 7.8 min.", "r²SCAN single point, 8 runs: from 49 s (46 atoms, 288 k-points) to 2.3 min (92 atoms, 24 k-points, cell with vacuum) on 16 vCPUs, summing to 12 min.", "Together these used 7.7 vCPU-hours.", "These runs were for 5 cuts of its faces together."]}}